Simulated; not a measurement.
{"formula": "Ba2SrAs4", "space_group": "Fdd2", "property": "point defect", "of": {"defect": "Si on As's site", "site": ["As", "16b", 0.0819, 0, 0.0145]}, "method": {"name": "r²SCAN+rVV10 supercell at one k-point, searched from several starting structures in PBEsol, corrected for its size, and set against HSE06's band edges", "program": "VASP 6.6.1, with our DFT code for the band edges and the permittivity, and pydefect 0.10.1 for the correction", "known_error": "Twenty-four acceptors' levels were 0.26 eV from measured ones on average, and mostly too deep; formation energies were 0.5 eV off for Schottky and Frenkel pairs, nearly all in halides, and a like calculation of neutral oxygen vacancies was 0.8 eV off."}, "notes": ["Only the nearest neighbours are listed, so longer bonds may be left out."], "caution": "Some of these results are doubtful; see the notes after them.", "structure": {"cell": {"a": 15.409, "b": 18.753, "c": 6.078}, "sites": [["Ba", "16b", -0.0008, 0.168, 0], ["Sr", "8a", 0, 0, 0.5172], ["As", "16b", 0.0819, 0, 0.0145], ["As", "16b", 0.0943, 0.3287, 0.9967]], "relaxed_in": "r²SCAN+rVV10", "starting_structure": "a calculated one, made by putting other elements into a structure from the Materials Project or the Crystallography Open Database and relaxing it with the learned potential PET-OMat"}, "values": {"host_band_gap_eV": 1.18, "stable_charges": [1, 0, -1], "transition_levels": [{"charges": "+1/0", "above_valence_band_eV": 0.29, "below_conduction_band_eV": 0.89}, {"charges": "0/-1", "above_valence_band_eV": 0.75, "below_conduction_band_eV": 0.43}], "formation_energy_with_fermi_level_at_valence_band_top_eV": {"+1": 1.34, "0": 1.63, "-1": 2.38}, "formation_energy_with_fermi_level_in_mid_gap_eV": 1.63, "growth_for_these_energies": {"favours_the_defect": "most", "chemical_potentials_from_elements_at_0_K_eV": {"Si": -0.57, "As": -0.22}, "in_equilibrium_with": ["the phases into which the crystal would decompose, in its place", "solid Ba₃As₄ (structure by analogy)", "solid Sr₃As₄ from the Materials Project", "solid BaAs₂ from the Materials Project", "solid Sr₄SiAs₄ from the Materials Project"]}, "unpaired_electrons": {"+1": 0, "0": 1, "-1": 0}, "capture_of_a_carrier": {"charge_before": -1, "captures": "hole", "zero_phonon_line_eV": 0.75, "relaxation_energy_eV": 0.21, "mean_phonon_energy_meV": 22, "huang_rhys_factor": 9.5, "classical_barrier_to_nonradiative_capture_eV": 0.35, "emission_peak_if_radiative_eV": 0.54, "emission_width_at_300_K_eV": 0.25}}, "ground_state": {"method": "r²SCAN+rVV10", "program": "our DFT code", "energy_above_hull_meV_per_atom": 7, "magnetic_order": "none"}, "notes_on_the_results": {"notes": ["Charges from +1 to −1 were calculated, in a supercell of 56 atoms whose images lie 12.2 Å apart. There, at one mean-value k-point, away from Γ, VASP relaxed ten defect structures with PBEsol, and then, with r²SCAN+rVV10, the best at each charge that the defect held. A relaxation stops, often at its first step in the second functional, once it is predicted to gain under 4 meV more in the first or 8 meV in the second, and that gain is counted. One that runs out of steps may have up to 50 meV left. The size correction (after Kumagai and Oba) uses a static permittivity of 13.5 to 18.7 by axis. Of two sites it is on the one that is lowest at a charge of −1, by 0.82 eV in PBEsol. Its other charges were started only there, and on another site its levels may differ.", "Aligned by the mean electrostatic potential, HSE06's valence-band top lies 0.22 eV below r²SCAN+rVV10's, and its conduction-band bottom 0.19 eV above r²SCAN+rVV10's, whose gap is 0.77 eV with the supercell's settings. Unless it is said below, a deep level stays put while those edges move, so its depth changes by that edge's shift.", "At a charge of −1, it has 2 As at 2.41 to 2.44 Å, where As had 2 As at 2.47 to 2.52 Å. At a charge of 0, with one unpaired electron and 51% of the atoms' spin on one Si and one As, it has 2 As at 2.36 to 2.42 Å, where As had 2 As at 2.47 to 2.52 Å. At a charge of +1, it has 2 As at 2.29 to 2.35 Å, where As had 2 As at 2.47 to 2.52 Å, and lies 0.3 Å off the site.", "These energies put the crystal 7 meV per atom above its competing phases of other formulas, which is within the functional's error, so it is taken as level with them, which narrows the chemical potentials' range or fixes them.", "At a charge of −1 the defect can capture a hole from the valence-band top, which frees 0.75 eV. The atoms then move, by 2.3 amu^½ Å in mass-weighted distance, and give 0.21 eV to phonons, so the emission peaks at 0.54 eV. Of that relaxation, 0.09 eV is the correction for the cell's size, mostly for the ions' polarisation beyond it. The motion and its forces are only those within the cell. By the forces that set off that motion, the phonons' mean energy is 22 meV, and so the Huang–Rhys factor is 9.5. That makes the band 0.16 eV wide at half its height in the cold, and 0.25 eV at 300 K. The two states' parabolas cross 0.35 eV up, which is the classical barrier to capture without light. Any error in HSE06's gap passes into these energies. Stiff modes rule the phonons' mean energy, so the Huang–Rhys factor is a lower bound. In our tests in GaN, this method's emission peaks were 0.15 to 0.9 eV too low.", "The remaining notes are on the crystal's structure and ground state.", "At its size, the gap in r²SCAN+rVV10 is typically 20 to 40% too narrow, by our tests, and can be under half the real one."]}, "run_times": {"this_property": ["Our DFT code, r²SCAN single point, 2 runs (14 atoms): 17 s (24 k-points) and 42 s (96 k-points) on 4 vCPUs (AMD EPYC).", "Our DFT code, r²SCAN single point with band energies (14 atoms, 48 k-points, bands at 88 k-points): 30 s on 16 vCPUs (AMD EPYC).", "Our DFT code, r²SCAN single point with band energies (14 atoms, 48 k-points, bands at 4 k-points): 28 s on 4 vCPUs (AMD EPYC).", "Our DFT code, HSE06 single point with band energies (14 atoms, 45 k-points, bands at 2 k-points): 4.7 min on 16 vCPUs (AMD EPYC).", "Our DFT code, r²SCAN single point with band energies (14 atoms, 75 k-points, bands at 4 k-points): 45 s on 4 vCPUs (Intel Xeon).", "Our DFT code, r²SCAN DFPT Γ-point phonons, permittivity and Born charges with their ground state (14 atoms, 48 k-points, further k-points of its own for the field's response): 2.4 min on 16 vCPUs (AMD EPYC).", "pydefect, finite-size charge corrections, 26 runs: 2 to 3 s each on 4 vCPUs, summing to 63 s.", "Its runs, timed or not, include those on the perfect crystal, and any on an element, but not those behind its hull of competing phases."]}}